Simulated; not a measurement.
{"formula": "Nd2NiO4", "space_group": "I4/mmm", "property": "refractive index and optical absorption", "method": {"name": "r²SCAN+U by independent particles, moved to HSE06's gap, without excitons, local fields, phonons or spin–orbit coupling", "program": "our DFT code", "known_error": "We have no test on magnets or with 4f electrons held in the core, and in our tests on 54 other crystals with direct gaps over 1.2 eV, it missed the refractive index measured below the gap by 3% on average."}, "notes": ["In a magnet one shift for all transitions is crude, and those within an ion's own shell, which colour many such crystals, are missing. The 4f electrons of Nd are held in the core, so every transition from or to them is missing, and the real crystal can absorb light below these onsets.", "The onsets share the error of HSE06's gap. In our tests on 44 magnetic insulators of 3d metals, HSE06 missed the measured gap, mostly an edge of absorption, by 0.7 eV on average, and was usually too wide.", "The remaining notes are on the crystal's structure and ground state.", "Nd is calculated as trivalent, with its 4f electrons held in the core, so their moment and levels are left out. Its PAW file is pslibrary's, regenerated with an added f projector that was set by agreement with VASP.", "In our tests on oxides of divalent Mn or Ni, the gap in r²SCAN with a U was mostly too narrow, by up to 1.8 eV.", "r²SCAN+U can choose the wrong magnetic order, or give one to a crystal that really has none."], "caution": "Some of these results are doubtful; see the notes after them.", "structure": {"cell": {"a": 3.832, "c": 12.301}, "sites": [["Nd", "4e", 0, 0, 0.3646], ["Ni", "2a", 0, 0, 0], ["O", "4c", 0, 0.5, 0], ["O", "4e", 0, 0, 0.1776]], "relaxed_in": "r²SCAN+U (U = 2.4 eV on Ni)", "starting_structure": "a calculated one from the Materials Project"}, "values": {"refractive_index_at_long_wavelengths": 2.15, "electronic_permittivity": 4.61, "refractive_index_at_589_nm": 2.2, "refractive_index_at_589_nm_by_polarisation": {"across c": 2.17, "along c": 2.26}, "birefringence_at_long_wavelengths": 0.095, "birefringence_at_589_nm": 0.098, "abbe_number": null, "onset_of_direct_absorption_at_1_per_μm_eV": 4.23, "onset_above_band_gap_eV": 1.81, "onset_of_direct_absorption_at_10_per_μm_eV": 5.26, "direct_absorption_at_589_nm_per_μm": 0, "efficiency_of_an_ideal_solar_cell_0.5_μm_thick_by_direct_absorption_percent": 0.1}, "ground_state": {"method": "r²SCAN+U", "program": "our DFT code", "energy_above_hull_meV_per_atom": 46, "magnetic_order_without_4f_moments": "antiferromagnetic"}, "notes_on_the_results": {"notes": ["Every transition is moved up by 0.85 eV, which makes the least direct gap 3.11 eV, as in HSE06. The band gap in HSE06 is 2.41 eV, and without phonons nothing is absorbed between the two.", "The transition across r²SCAN+U's least direct gap is forbidden or nearly so: its Kane energy 2|p|²/m is under 0.01 eV. The first transition at that point whose mean Kane energy is 1 eV or more lies 2.62 eV higher.", "Direct absorption that is under 1 per μm, but can still matter in a thick piece, begins at the least direct gap of 3.11 eV.", "Some polarisation reaches 1 per μm at 4.21 eV, and at 4.79 eV all of them do, a spread of 0.59 eV. By axis, it is first reached at 4.21 eV across c and 4.79 eV along c.", "Up to 10 eV, the mean ε₂, smoothed by 0.1 eV, has a peak of 7.6 at 8.8 eV.", "The mean index rises by 0.0385 from 656 to 486 nm, for an Abbe number of 31.2, which doesn't count, since with phonons the crystal would absorb some of that light across its indirect gap.", "Sunlight (AM1.5G) offers 7.3 mA/cm² above the band gap of 2.41 eV, of which a film 500 nm thick on a mirror, with no reflection at its front, absorbs 0.1 by direct transitions. With only the radiative loss of a perfect absorber with that gap, a film's efficiency would be 0.1%. With so indirect a gap a real film also absorbs with a phonon's help, as silicon does, and could be far more efficient.", "The remaining notes are on the crystal's structure and ground state.", "Another structure of this formula, a measured one (COD 1006025) in space group Cmce, lies 17 meV per atom below the crystal."]}, "run_times": {"this_property": ["Our DFT code, HSE06 single point with band energies (14 atoms, 36 k-points, bands at 3 k-points, spin-polarised): 2.9 min on 16 vCPUs (AMD EPYC).", "Our DFT code, r²SCAN+U single point with independent-particle optics, 2 runs (14 atoms, 200 k-points, spin-polarised): 19 s (1 k-point for the optics, 50 empty bands) and 4.8 min (71 empty bands, k·p interpolation between the k-points) on 16 vCPUs (AMD EPYC).", "Together these used 2.2 vCPU-hours."]}}